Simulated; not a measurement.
{"formula": "Fe3RhPd4", "space_group": "Pmma", "property": "Bader charges", "method": {"name": "r²SCAN, with Bader's analysis of the density", "program": "our DFT code", "known_error": "In our tests on over 100 crystals, our DFT code's and VASP's mean charges of an element differed by 0.01 e in the median, and by about 0.3 e at most, in perchlorates, where our DFT code's match a calculation with all the electrons."}, "notes": ["Sites are numbered by element in the order of the structure's list, and are given only where an element's atoms differ by 0.05 e or more.", "A Bader charge is not an oxidation state: in a salt it's usually smaller, and in an alloy it also counts how the atoms share the space.", "Our own script averages the atoms' charges, and gives any maximum of the density on a bond between two like atoms of a non-metal or metalloid to those atoms.", "Electrons between the atoms, as in an electride, count as an atom's unless the density has a maximum there.", "The remaining notes are on the crystal's structure and ground state.", "r²SCAN puts the magnetic metals Cr, Fe and Co too low in energy beside many of their compounds, so one that has been made can seem unstable, most of all where that element is among its competing phases.", "r²SCAN can give a metal moments that are too large, or that the real one lacks, and can choose the wrong order."], "caution": "The crystal's structure or ground state is in some doubt; see the notes after the results.", "values": {"mean_charges_e": {"Fe": 0.64, "Rh": -0.22, "Pd": -0.43}, "charges_of_unlike_sites_e": {"Fe1": 0.65, "Fe2": 0.6, "Fe3": 0.67}, "mean_basin_volumes_Å3": {"Fe": 11.0, "Rh": 15.2, "Pd": 15.8}}, "structure": {"cell": {"a": 8.806, "b": 5.384, "c": 4.696}, "sites": [["Fe", "2a", 0, 0, 0], ["Fe", "2e", 0.25, 0, 0.328], ["Fe", "2f", 0.25, 0.5, 0.3192], ["Rh", "2b", 0, 0.5, 0], ["Pd", "4h", 0, 0.2481, 0.5], ["Pd", "4k", 0.25, 0.2495, 0.8353]], "relaxed_in": "r²SCAN", "starting_structure": "a calculated one from the Alexandria database"}, "ground_state": {"method": "r²SCAN", "program": "our DFT code", "energy_above_hull_meV_per_atom": 84, "magnetic_order": "ferromagnetic"}, "notes_on_the_results": {"notes": ["The remaining notes are on the crystal's structure and ground state.", "The ground state leaves out spin–orbit coupling, which is strong on Rh, and can change or remove the moments, and with them the order and any gap."]}, "run_times": {"this_property": ["Our DFT code, r²SCAN single point with Bader charges (16 atoms, 392 k-points, spin-polarised): 96 s on 16 vCPUs (Intel Xeon)."]}}